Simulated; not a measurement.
{"formula": "CuAl3P2Se2", "space_group": "P-4m2", "property": "elastic stiffness", "method": {"name": "r²SCAN, from the stresses under strains of about 1% with the atoms relaxed, at 0 K", "program": "dft", "known_error": "In our tests of r²SCAN on semiconductors and insulators without moments, the bulk modulus was typically 6% from the measured one (167 crystals), and the shear modulus 4%, mostly too high (57)."}, "notes": ["The constants are the independent ones, in Voigt's notation, with x along a and y in the plane of a and b.", "The first three moduli are a polycrystal's, as Hill's means of Reuss's and Voigt's bounds, and they give the sound speeds and the Debye temperature. The hydrostatic bulk modulus is a single crystal's, in the limit of zero pressure. The minimum conductivity is Cahill's estimate of what vibrations alone would carry in the same solid fully disordered, at high temperature, and isn't the crystal's.", "An elastically stable crystal can still have unstable vibrations.", "The remaining notes are on the crystal's structure and ground state.", "r²SCAN puts Cu's and Ag's filled d levels too high, so such a compound's gap is typically 0.6 to 1.1 eV too narrow, and can close."], "values": {"bulk_modulus_GPa": 81.0, "shear_modulus_GPa": 39.3, "young_modulus_GPa": 102, "poisson_ratio": 0.29, "elastically_stable": true, "elastic_constants_GPa": {"C11": 146, "C12": 36.2, "C13": 62.6, "C33": 113, "C44": 49.6, "C66": 26.3}, "density_g_per_cm3": 3.59, "hydrostatic_bulk_modulus_GPa": 81.0, "bulk_modulus_bounds_GPa": [81.0, 81.0], "shear_modulus_bounds_GPa": [37.2, 41.4], "universal_anisotropy_index": 0.56, "bulk_over_shear_modulus": 2.06, "young_moduli_along_x_y_z_GPa": [112, 112, 70.4], "linear_compressibilities_along_x_y_z_per_TPa": [3.94, 3.94, 4.47], "longitudinal_sound_speed_km_per_s": 6.1, "transverse_sound_speed_km_per_s": 3.31, "mean_sound_speed_km_per_s": 3.69, "debye_temperature_K": 398, "minimum_lattice_thermal_conductivity_W_per_m_K": 0.93}, "structure": {"cell": {"a": 3.89, "c": 11.131}, "sites": [["Cu", "1a", 0, 0, 0], ["Al", "1d", 0, 0, 0.5], ["Al", "2f", 0.5, 0.5, 0.2558], ["P", "2g", 0, 0.5, 0.3773], ["Se", "2g", 0, 0.5, 0.8729]], "relaxed_in": "r²SCAN", "starting_structure": "a calculated one, made by putting other elements into a structure from the Materials Project or the Crystallography Open Database and relaxing it with the learned potential PET-OMat"}, "ground_state": {"method": "r²SCAN", "program": "dft", "energy_above_hull_meV_per_atom": 6, "magnetic_order": "none"}, "run_times": {"this_property": ["r²SCAN relaxation in a fixed cell for the elastic constants, 2 runs (8 atoms, 128 k-points): 14 s (5 steps) and 39 s (6 steps) on 16 vCPUs (AMD EPYC).", "r²SCAN relaxation in a fixed cell for the elastic constants, 3 runs (8 atoms, 128 k-points): from 12 s (2 steps) to 22 s (3 steps) on 4 vCPUs (AMD EPYC), summing to 50 s.", "Together these used 17 vCPU-minutes."]}}